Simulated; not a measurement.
{"material": "amorphous SiO₂/largely crystalline HfO₂ with an oxide layer of 50% Ta and 50% Tl", "family": "dipole layers between amorphous silica and largely crystalline hafnia", "design": {"dopant": "Tl", "codopant": "Ta", "share": 50}, "added_cations_1e14_per_cm2": {"Ta": 3.63, "Tl": 3.63}, "method": "Learned potentials made this structure. NEP89 quenched the two films, and PET-MAD relaxed them, and then, with every mass set to 25 u, melted the middle of the stack at 5000 K, held it at 3200 K for 4.5 ps, cooled it to 1400 K in 9 ps and then to 100 K, and relaxed it. r²SCAN at 500 eV (PAW, Γ point, dipole correction) then relaxed it for up to 12 steps, towards 0.12 eV/Å. Atoms tagged 0 stayed where the potentials put them, and those tagged 2 moved as one body. The undoped stacks' and crystalline oxides' values were calculated beforehand in the DFT code, with the same PAW files. A threshold shift is the vacuum step of a blank, which is the same stack with a layer of HfO₂, less this stack's.", "check_against_measurements": "This method missed its check: for six elements, differences between mean shifts were 0.32 V off, where 0.25 was allowed and predicting no change gives 0.44. That supports a large change's direction, and not its size. The other quantities are unchecked. No measured shift was compared for Tl.", "limits": "There is no silicon channel, gate metal or fixed charge, and the layer was put at the interface by hand. The potentials have no explicit long-range electrostatics. PET-MAD's energies favour large dipoles more than r²SCAN's do, so it probably exaggerates differences between layers. The slab's free faces can set its gap. The melt's height is fixed by an assumed volume for each oxide, which the added thickness mostly repeats.", "note": "This is one small glass. Its step scatters from glass to glass by 0.6 to 1.2 V, depending on the layer, so only the mean of many is a prediction. A state's shares are as the DFT code divides it among the atoms, and another division would give other shares.", "zero_of_the_shifts": "The blank only adds HfO₂ to HfO₂, which should shift nothing, yet its vacuum step lies 0.26 ± 0.05 V from that of the stack with no layer, for an unknown cause. So the zero of these shifts is unsure by about that much, and those from the blank were mostly more negative than the measured ones.", "threshold_shift_of_all_cells_V": {"mean": -0.627, "standard_error": 0.073, "cells": 128, "mean_from_the_stack_with_no_layer": -0.362}, "r2SCAN": {"vacuum_step_hafnia_less_silica_eV": -1.351, "slab_gap_eV": 3.857, "highest_filled_state_shares": {"Si": 0.01, "O": 0.75, "Hf": 0.03, "Tl": 0.2, "Ta": 0.01}, "lowest_empty_state_shares": {"Si": 0.0, "O": 0.43, "Hf": 0.44, "Tl": 0.05, "Ta": 0.08}, "threshold_shift_V": -0.189, "largest_force_left_eV_per_angstrom": 0.115, "dopants": {"Ta": {"effective_coordination_number": 5.18, "oxygen_bond_angstrom": 1.942, "share_of_its_oxygens_on_Si": 0.1, "share_of_its_oxygens_on_Hf": 0.8}, "Tl": {"effective_coordination_number": 4.13, "oxygen_bond_angstrom": 2.744, "share_of_its_oxygens_on_Si": 0.5, "share_of_its_oxygens_on_Hf": 0.39}}, "Si_O_Si_bridges": 46, "oxygens_on_one_Si": 4, "O_O_bonds": 0}, "structure_from_the_learned_potentials": {"cell_angstrom": [10.5, 10.5, 30.0], "elements": "Si O Si O O O O Si Si Si O Si Si O O O O O Si O O O Si Si O O Si O O Si Si O Si O O O O O Si O O Si O O O O O Si Si O O O O Si Si O O O O O O Si Si O O O O Si O Si O O O Hf Hf O Hf Hf O Hf Hf O O O O O O O O O Hf Hf Hf O O O O O O O Hf Hf Hf Hf O O O O Hf O O O Hf O O Hf O O O O O Hf O O O O O Hf O O O O Hf O Hf Hf Hf Hf O O O O O Hf O O Tl Tl Ta Ta O O Ta O O O O O O O Ta Tl Tl O", "tags": "11111001000011011001110101010110000100111000010100101100000111001011101122211121121121111122211112121112121211111212221211212212111211111211122111111111111111111111", "positions_angstrom": [[6.301, 7.005, 9.774], [9.604, 8.92, 12.639], [0.609, 3.826, 10.706], [1.248, 2.859, 11.873], [7.32, 0.444, 10.187], [4.228, 0.771, 6.265], [3.615, 0.023, 8.62], [10.476, 6.702, 10.398], [8.544, 1.323, 6.381], [1.654, 8.799, 6.885], [7.317, 7.693, 6.362], [6.32, 3.353, 6.417], [7.88, 6.164, 11.954], [7.106, 3.233, 10.379], [10.498, 6.438, 8.806], [6.478, 6.171, 11.166], [8.938, 6.777, 10.895], [3.289, 8.769, 6.716], [4.272, 9.977, 7.234], [6.678, 8.51, 10.207], [0.918, 0.054, 12.251], [7.884, 7.062, 13.302], [1.027, 1.058, 6.096], [5.801, 3.102, 9.445], [3.034, 5.487, 8.282], [4.75, 2.146, 10.244], [7.544, 6.204, 7.005], [0.676, 8.121, 10.836], [8.376, 9.32, 8.245], [4.712, 1.394, 11.683], [8.246, 3.24, 11.514], [3.107, 3.1, 7.391], [0.102, 6.146, 7.226], [7.594, 2.522, 5.832], [7.888, 10.376, 5.965], [8.172, 2.134, 12.671], [9.104, 5.886, 6.698], [1.35, 9.315, 8.427], [1.765, 1.324, 11.724], [9.758, 10.311, 10.207], [0.585, 5.394, 11.156], [2.081, 4.222, 7.926], [1.308, 1.248, 7.702], [0.946, 4.78, 6.919], [2.177, 1.953, 5.318], [9.596, 3.262, 10.612], [8.712, 1.345, 8.025], [6.608, 9.812, 11.134], [7.343, 9.203, 6.965], [6.665, 4.953, 6.424], [5.588, 2.154, 12.786], [1.139, 9.95, 5.838], [5.116, 10.342, 11.417], [3.962, 5.61, 9.612], [8.544, 0.18, 9.149], [5.803, 9.532, 7.357], [6.145, 2.661, 7.895], [0.892, 7.412, 6.577], [7.179, 6.339, 8.584], [8.213, 4.649, 12.389], [1.359, 3.69, 9.291], [10.469, 9.496, 11.435], [2.012, 0.276, 8.813], [4.918, 3.121, 5.58], [3.335, 5.503, 11.062], [10.025, 1.533, 5.736], [1.825, 1.02, 10.165], [8.268, 8.658, 13.484], [5.142, 4.542, 9.322], [3.613, 2.255, 6.091], [4.728, 7.059, 9.424], [7.184, 9.54, 12.627], [1.998, 9.636, 22.833], [9.004, 7.965, 23.963], [0.265, 5.528, 22.355], [0.529, 9.279, 20.873], [8.94, 2.538, 21.754], [5.516, 3.186, 17.334], [9.014, 4.539, 22.86], [3.679, 5.778, 18.387], [5.487, 7.957, 20.194], [7.255, 6.72, 24.091], [5.245, 9.874, 18.745], [7.372, 1.073, 21.562], [5.502, 1.573, 23.538], [1.858, 1.671, 19.778], [9.857, 8.919, 18.891], [0.372, 6.382, 20.401], [10.278, 3.331, 17.715], [3.388, 7.114, 16.498], [3.745, 0.237, 23.37], [7.246, 0.237, 23.382], [5.502, 7.973, 23.957], [3.779, 9.088, 20.585], [3.746, 3.62, 21.319], [5.743, 8.286, 15.748], [0.716, 8.59, 16.292], [3.757, 9.159, 24.673], [5.503, 1.634, 19.994], [9.005, 1.569, 23.553], [0.253, 0.263, 19.534], [9.206, 9.0, 16.952], [3.712, 0.666, 19.466], [3.765, 5.532, 22.353], [7.083, 6.373, 20.349], [2.004, 1.573, 23.535], [8.958, 5.376, 19.24], [1.993, 7.066, 22.156], [8.777, 2.056, 17.349], [3.629, 1.128, 21.556], [4.888, 6.169, 13.977], [5.47, 4.568, 18.849], [2.03, 2.562, 21.708], [5.515, 4.546, 22.85], [2.077, 9.886, 18.671], [0.244, 0.235, 23.38], [5.495, 7.065, 22.151], [3.754, 6.718, 24.094], [4.289, 4.814, 16.626], [0.25, 9.155, 24.682], [2.164, 4.553, 18.644], [7.039, 0.368, 19.481], [7.244, 9.158, 24.682], [3.798, 6.353, 20.43], [2.014, 4.543, 22.852], [0.255, 6.714, 24.1], [7.263, 3.623, 21.303], [7.27, 5.529, 22.353], [0.222, 3.704, 21.039], [6.242, 0.456, 14.976], [6.727, 1.526, 17.651], [5.503, 9.638, 22.821], [5.687, 10.006, 16.656], [8.912, 1.428, 19.551], [0.297, 4.524, 19.184], [8.993, 7.467, 19.99], [5.5, 2.668, 21.766], [2.001, 7.968, 23.962], [3.601, 9.872, 16.408], [10.069, 0.447, 17.41], [0.145, 1.248, 21.583], [9.007, 7.062, 22.155], [8.998, 9.632, 22.836], [2.042, 8.107, 20.432], [6.784, 5.803, 16.392], [7.54, 9.833, 17.607], [1.985, 2.341, 16.441], [3.522, 4.188, 13.294], [2.352, 8.663, 17.101], [5.128, 6.503, 15.724], [7.602, 3.854, 17.697], [8.519, 2.162, 15.378], [6.931, 1.995, 14.26], [8.514, 8.937, 15.028], [3.234, 1.311, 12.353], [2.208, 7.338, 18.582], [7.303, 8.961, 20.288], [8.301, 7.262, 17.934], [6.01, 3.216, 15.304], [4.035, 1.876, 17.804], [7.166, 5.635, 18.355], [8.909, 5.058, 15.267], [3.536, 7.636, 12.266], [5.478, 7.041, 18.394]]}, "structure_after_r2SCAN": {"cell_angstrom": [10.5, 10.5, 30.0], "elements": "Si O Si O O O O Si Si Si O Si Si O O O O O Si O O O Si Si O O Si O O Si Si O Si O O O O O Si O O Si O O O O O Si Si O O O O Si Si O O O O O O Si Si O O O O Si O Si O O O Hf Hf O Hf Hf O Hf Hf O O O O O O O O O Hf Hf Hf O O O O O O O Hf Hf Hf Hf O O O O Hf O O O Hf O O Hf O O O O O Hf O O O O O Hf O O O O Hf O Hf Hf Hf Hf O O O O O Hf O O Tl Tl Ta Ta O O Ta O O O O O O O Ta Tl Tl O", "tags": "11111001000011011001110101010110000100111000010100101100000111001011101122211121121121111122211112121112121211111212221211212212111211111211122111111111111111111111", "positions_angstrom": [[6.28, 7.035, 9.743], [9.576, 8.934, 12.623], [0.595, 3.851, 10.688], [1.202, 2.868, 11.853], [7.305, 0.469, 10.152], [4.228, 0.771, 6.265], [3.615, 0.023, 8.62], [10.462, 6.713, 10.394], [8.544, 1.323, 6.381], [1.654, 8.799, 6.885], [7.317, 7.693, 6.362], [6.32, 3.353, 6.417], [7.847, 6.182, 11.926], [7.091, 3.259, 10.325], [10.498, 6.438, 8.806], [6.448, 6.218, 11.141], [8.922, 6.785, 10.877], [3.289, 8.769, 6.716], [4.272, 9.977, 7.234], [6.628, 8.552, 10.151], [0.9, 0.072, 12.257], [7.856, 7.087, 13.271], [1.027, 1.058, 6.096], [5.774, 3.131, 9.42], [3.034, 5.487, 8.282], [4.692, 2.191, 10.188], [7.544, 6.204, 7.005], [0.656, 8.136, 10.834], [8.376, 9.32, 8.245], [4.676, 1.472, 11.643], [8.232, 3.272, 11.446], [3.107, 3.1, 7.391], [0.102, 6.146, 7.226], [7.594, 2.522, 5.832], [7.888, 10.376, 5.965], [8.158, 2.135, 12.568], [9.104, 5.886, 6.698], [1.35, 9.315, 8.427], [1.742, 1.341, 11.72], [9.754, 10.33, 10.206], [0.58, 5.412, 11.159], [2.081, 4.222, 7.926], [1.308, 1.248, 7.702], [0.946, 4.78, 6.919], [2.177, 1.953, 5.318], [9.576, 3.325, 10.546], [8.712, 1.345, 8.025], [6.563, 9.851, 11.083], [7.343, 9.203, 6.965], [6.665, 4.953, 6.424], [5.553, 2.321, 12.674], [1.139, 9.95, 5.838], [5.092, 10.422, 11.39], [3.96, 5.64, 9.594], [8.544, 0.18, 9.149], [5.803, 9.532, 7.357], [6.145, 2.661, 7.895], [0.892, 7.412, 6.577], [7.179, 6.339, 8.584], [8.158, 4.659, 12.36], [1.372, 3.691, 9.293], [10.454, 9.512, 11.435], [2.012, 0.276, 8.813], [4.918, 3.121, 5.58], [3.32, 5.565, 11.036], [10.025, 1.533, 5.736], [1.817, 1.008, 10.169], [8.213, 8.691, 13.429], [5.145, 4.582, 9.307], [3.613, 2.255, 6.091], [4.713, 7.088, 9.374], [7.137, 9.542, 12.559], [1.886, 9.954, 22.649], [8.892, 8.282, 23.779], [0.153, 5.846, 22.171], [0.454, 9.668, 20.741], [8.826, 2.85, 21.572], [5.422, 3.47, 17.17], [8.902, 4.856, 22.676], [3.571, 6.082, 18.19], [5.356, 8.264, 20.012], [7.143, 7.037, 23.907], [5.151, 10.169, 18.601], [7.25, 1.394, 21.381], [5.39, 1.89, 23.353], [1.75, 1.998, 19.592], [9.83, 9.175, 18.752], [0.274, 6.717, 20.214], [10.147, 3.654, 17.568], [3.309, 7.404, 16.304], [3.633, 0.555, 23.186], [7.134, 0.554, 23.198], [5.39, 8.291, 23.773], [3.652, 9.392, 20.425], [3.632, 3.943, 21.142], [5.671, 8.545, 15.581], [0.641, 8.917, 16.101], [3.645, 9.477, 24.489], [5.391, 1.952, 19.81], [8.893, 1.886, 23.369], [0.166, 0.59, 19.363], [9.145, 9.277, 16.836], [3.602, 0.98, 19.286], [3.653, 5.849, 22.169], [6.94, 6.676, 20.172], [1.892, 1.89, 23.351], [8.829, 5.671, 19.117], [1.881, 7.384, 21.972], [8.678, 2.349, 17.218], [3.517, 1.453, 21.373], [4.83, 6.415, 13.81], [5.34, 4.875, 18.67], [1.918, 2.882, 21.539], [5.403, 4.863, 22.666], [1.975, 10.207, 18.474], [0.132, 0.552, 23.196], [5.383, 7.383, 21.967], [3.642, 7.035, 23.91], [4.186, 5.09, 16.443], [0.138, 9.472, 24.498], [2.033, 4.89, 18.424], [6.926, 0.67, 19.327], [7.132, 9.475, 24.498], [3.698, 6.661, 20.238], [1.902, 4.86, 22.668], [0.143, 7.032, 23.916], [7.147, 3.94, 21.129], [7.158, 5.847, 22.169], [0.122, 4.034, 20.86], [6.289, 0.649, 14.838], [6.628, 1.785, 17.484], [5.392, 9.955, 22.637], [5.633, 10.252, 16.508], [8.797, 1.736, 19.396], [0.184, 4.856, 19.015], [8.861, 7.773, 19.817], [5.385, 2.986, 21.587], [1.889, 8.286, 23.778], [3.556, 10.156, 16.241], [9.964, 0.746, 17.273], [0.039, 1.596, 21.412], [8.896, 7.379, 21.971], [8.886, 9.95, 22.652], [1.903, 8.426, 20.247], [6.704, 6.054, 16.245], [7.469, 10.096, 17.476], [1.885, 2.729, 16.308], [3.536, 4.331, 13.259], [2.274, 8.971, 16.909], [5.055, 6.764, 15.554], [7.475, 4.116, 17.596], [8.474, 2.516, 15.25], [6.903, 2.213, 14.145], [8.422, 9.025, 14.959], [3.214, 1.362, 12.345], [2.152, 7.671, 18.394], [7.201, 9.253, 20.122], [8.224, 7.545, 17.778], [5.906, 3.43, 15.149], [3.933, 2.169, 17.632], [7.052, 5.918, 18.209], [8.962, 5.318, 15.232], [3.491, 7.822, 12.085], [5.384, 7.352, 18.205]]}, "run_times": ["melt and quench of 2 cells with the learned potential PET-MAD, 64 runs (164 atoms): 2,117 to 5,622 s each on 4 vCPUs (AMD EPYC, Intel Xeon).", "r²SCAN relaxation, 128 runs (164 atoms): 115 to 777 s each on 16 vCPUs (AMD EPYC, Intel Xeon).", "HSE06 single point, 4 runs (164 atoms): 643 to 810 s each on 16 vCPUs (AMD EPYC)."]}